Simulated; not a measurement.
{"material": "amorphous SiO₂/largely crystalline HfO₂ with an oxide layer of 50% Dy and 50% In, at 3.6×10¹⁴ cations/cm²", "family": "thinner and thicker dipole layers between amorphous silica and largely crystalline hafnia", "design": {"dopant": "Dy", "codopant": "In", "share": 50, "cations": 4}, "added_cations_1e14_per_cm2": {"Dy": 1.81, "In": 1.81}, "method": "Learned potentials made this structure. NEP89 quenched the two films, and PET-MAD relaxed them, and then, with every mass set to 25 u, melted the middle of the stack at 5000 K, held it at 3200 K for 4.5 ps, cooled it to 1400 K in 9 ps and then to 100 K, and relaxed it. r²SCAN in our DFT code at 500 eV (PAW, Γ point, dipole correction) then relaxed it for up to 12 steps, towards 0.12 eV/Å. Atoms tagged 0 stayed where the potentials put them, and those tagged 2 moved as one body. The undoped stacks' and crystalline oxides' values were calculated beforehand in our DFT code, with the same PAW files. A threshold shift is the vacuum step of a blank, which is the same stack with a layer of HfO₂, less this stack's. The learned potential is poor for open 4f shells, so it melted Y in place of Dy, and only the DFT relaxation tells the two apart. There Dy is trivalent, with its 4f electrons held in the core, so their levels are left out of the gap. The blank's layer has as many cations as this one. What HSE06 adds to the blank is taken from a blank with eight. No cell was tested for whether bonds still join the silica to the hafnia.", "check_against_measurements": "At this dose the method failed its check. With La, Al and Y, mean shifts from the blank were 0.165 V off, where predicting no shift gives 0.166, though the three came out in the measured order. From the stack with no layer, which wasn't the check's zero, they were 0.05 V off. The measured values were interpolated or scaled from other doses, and the other elements and quantities are unchecked at this one. Measured with Dy alone, in other stacks: about −0.25 V from a 1 nm cap, of which an unknown share reached the interface (Van Elshocht et al., Journal of Vacuum Science and Technology B 27, 209, 2009). No measured shift was compared for In.", "limits": "There is no silicon channel, gate metal or fixed charge, and the layer was put at the interface by hand. The potentials have no explicit long-range electrostatics. PET-MAD's energies favour large dipoles more than r²SCAN's do, so it probably exaggerates differences between layers. The slab's free faces can set its gap. The melt's height is fixed by an assumed volume for each oxide, which the added thickness mostly repeats.", "note": "This is one small glass. Its step scatters from glass to glass by 0.6 to 1.2 V, depending on the layer, so only the mean of many is a prediction. A state's shares are as our DFT code divides it among the atoms, and another division would give other shares.", "caution": "Some of these results are doubtful; see the notes after them.", "zero_of_the_shifts": "The blank only adds HfO₂ to HfO₂, which should shift nothing, yet its vacuum step lies 0.21 ± 0.05 V from that of the stack with no layer, for an unknown cause. So the zero of these shifts is unsure by about that much, and those from the blank were mostly more negative than the measured ones. This layer's mean shift is negative from the blank and positive from the stack with no layer, so the calculation doesn't show which way it moves a threshold.", "threshold_shift_of_all_cells_V": {"mean": -0.118, "standard_error": 0.064, "cells": 128, "mean_from_the_stack_with_no_layer": 0.095}, "r2SCAN": {"vacuum_step_hafnia_less_silica_eV": -0.714, "slab_gap_eV": 3.696, "highest_filled_state_shares": {"O": 0.96, "Si": 0.0, "Hf": 0.04, "Dy": 0.0, "In": 0.0}, "lowest_empty_state_shares": {"O": 0.52, "Si": 0.03, "Hf": 0.18, "Dy": 0.02, "In": 0.25}, "threshold_shift_V": -0.657, "largest_force_left_eV_per_angstrom": 0.119, "dopants": {"Dy": {"effective_coordination_number": 4.77, "oxygen_bond_angstrom": 2.235, "share_of_its_oxygens_on_Si": 0.5, "share_of_its_oxygens_on_Hf": 0.6}, "In": {"effective_coordination_number": 4.38, "oxygen_bond_angstrom": 2.102, "share_of_its_oxygens_on_Si": 0.56, "share_of_its_oxygens_on_Hf": 0.56}}, "Si_O_Si_bridges": 41, "oxygens_on_one_Si": 14, "O_O_bonds": 0}, "structure_from_the_learned_potentials": {"cell_angstrom": [10.5, 10.5, 28.0], "elements": "O O O O O O O O O Si O O Si Si O Si Si Si O O O O O O O Si O O O O O Si O O O O O O O O O O Si Si Si O Si O O O Si O O O Si Si O O Si Si Si O Si O Si Si O O Si O Si Si O Hf O O O O O O O Hf Hf O O O Hf Hf O Hf O O O Hf Hf O Hf O O O Hf O O O O O O Hf O O O O Hf O O Hf O Hf Hf O O O O Hf O Hf O O O O O Hf O Hf Hf O Hf Hf O Hf O Hf O O O O Dy O In O O Dy O In", "tags": "1001000100101011101011011101100011011110001100100000001011101111101100002221211212211121211222111111121212112122211111221221121112222212212221221111111111", "positions_angstrom": [[2.231, 2.312, 10.576], [7.977, 2.748, 7.009], [0.426, 9.484, 7.592], [1.979, 7.08, 12.28], [2.584, 2.646, 5.882], [4.185, 0.449, 6.343], [9.515, 9.741, 5.405], [1.601, 5.807, 10.001], [2.039, 4.202, 7.908], [7.746, 1.691, 8.205], [0.358, 9.748, 12.178], [6.371, 1.012, 7.748], [3.171, 1.737, 9.353], [0.568, 9.525, 5.965], [6.363, 2.061, 15.259], [5.104, 4.363, 9.438], [1.361, 5.758, 11.608], [9.56, 9.828, 8.379], [6.155, 9.789, 10.71], [1.297, 8.131, 5.468], [8.403, 5.916, 10.411], [3.957, 0.441, 9.884], [8.597, 4.931, 5.768], [8.31, 8.825, 11.952], [7.458, 2.169, 9.714], [2.456, 2.89, 12.1], [0.085, 3.268, 6.38], [9.024, 3.472, 11.317], [5.174, 4.54, 11.133], [8.351, 9.051, 7.624], [9.152, 0.88, 8.209], [5.559, 10.349, 7.001], [4.021, 2.594, 12.48], [10.365, 5.552, 12.069], [2.138, 6.81, 7.643], [2.59, 9.645, 14.38], [9.688, 9.491, 9.912], [6.713, 2.54, 12.2], [2.386, 4.555, 12.066], [9.245, 4.48, 8.352], [2.243, 1.184, 8.034], [7.773, 6.522, 7.719], [8.87, 5.052, 11.731], [6.728, 9.108, 12.06], [9.147, 3.828, 6.843], [1.614, 5.299, 5.585], [5.379, 3.468, 12.454], [8.038, 7.598, 5.382], [1.598, 0.23, 5.632], [6.657, 4.666, 8.979], [1.607, 3.85, 6.39], [4.051, 5.562, 8.902], [10.165, 6.702, 6.748], [6.602, 9.758, 5.861], [8.011, 2.225, 11.218], [1.216, 6.734, 6.308], [1.43, 2.435, 13.247], [7.933, 5.123, 13.01], [4.788, 9.537, 9.801], [2.69, 1.112, 6.465], [5.079, 1.994, 16.322], [5.925, 7.761, 12.46], [9.465, 9.863, 11.465], [4.037, 8.273, 10.399], [3.379, 10.076, 15.706], [8.066, 5.465, 8.899], [4.352, 2.941, 9.105], [8.728, 0.85, 11.677], [8.619, 6.443, 6.346], [5.19, 9.317, 8.233], [2.451, 5.576, 8.656], [8.099, 9.102, 6.012], [5.6, 3.981, 20.801], [4.131, 7.482, 22.188], [2.835, 2.235, 22.563], [6.704, 9.193, 18.979], [5.277, 9.231, 22.613], [5.6, 1.222, 17.637], [7.395, 4.331, 16.484], [8.13, 3.983, 20.611], [8.838, 2.214, 14.34], [6.717, 5.731, 21.091], [1.466, 2.234, 21.088], [5.704, 6.638, 16.239], [7.612, 7.671, 14.76], [0.058, 7.213, 14.858], [1.468, 9.233, 21.086], [0.427, 5.614, 16.254], [0.029, 2.231, 22.615], [0.949, 0.399, 17.973], [9.842, 4.92, 17.814], [2.836, 9.236, 22.56], [2.834, 5.737, 22.562], [4.131, 0.481, 22.19], [7.366, 0.423, 18.215], [4.412, 3.498, 16.723], [7.689, 3.892, 14.623], [3.793, 1.177, 15.702], [1.754, 5.772, 18.996], [2.524, 6.132, 16.564], [7.755, 0.517, 14.595], [2.881, 7.483, 20.603], [4.775, 9.243, 15.775], [5.276, 5.731, 22.613], [4.286, 7.666, 18.313], [8.085, 5.734, 22.567], [8.236, 7.642, 17.527], [9.64, 8.157, 18.866], [0.35, 3.984, 20.801], [7.628, 10.196, 16.371], [0.352, 7.484, 20.8], [0.029, 9.233, 22.613], [9.382, 7.483, 22.193], [7.73, 2.32, 18.759], [1.524, 2.096, 18.852], [8.09, 4.233, 18.322], [9.416, 9.902, 14.551], [5.664, 7.932, 14.6], [4.13, 3.981, 22.191], [8.131, 0.483, 20.609], [0.251, 7.483, 17.357], [8.087, 2.235, 22.568], [8.132, 7.482, 20.609], [0.356, 2.644, 14.933], [1.487, 3.818, 16.161], [6.718, 2.233, 21.093], [6.467, 9.972, 13.442], [6.776, 5.683, 18.961], [0.368, 1.221, 16.304], [2.88, 0.483, 20.605], [5.603, 0.483, 20.801], [9.383, 0.482, 22.192], [0.352, 0.483, 20.797], [1.466, 5.735, 21.087], [6.179, 7.367, 18.055], [5.277, 2.232, 22.618], [6.719, 9.233, 21.091], [9.082, 8.352, 15.72], [5.605, 7.482, 20.8], [9.381, 3.982, 22.195], [8.086, 9.235, 22.566], [2.395, 7.514, 18.206], [2.878, 3.983, 20.607], [0.028, 5.733, 22.616], [9.778, 4.419, 15.017], [9.494, 10.06, 18.278], [4.169, 6.696, 11.79], [4.204, 6.644, 14.008], [4.263, 5.252, 15.534], [1.177, 9.039, 19.052], [2.441, 9.786, 17.044], [2.554, 3.881, 18.176], [5.594, 4.23, 13.868], [1.106, 8.542, 13.59]]}, "structure_after_r2SCAN": {"cell_angstrom": [10.5, 10.5, 28.0], "elements": "O O O O O O O O O Si O O Si Si O Si Si Si O O O O O O O Si O O O O O Si O O O O O O O O O O Si Si Si O Si O O O Si O O O Si Si O O Si Si Si O Si O Si Si O O Si O Si Si O Hf O O O O O O O Hf Hf O O O Hf Hf O Hf O O O Hf Hf O Hf O O O Hf O O O O O O Hf O O O O Hf O O Hf O Hf Hf O O O O Hf O Hf O O O O O Hf O Hf Hf O Hf Hf O Hf O Hf O O O O Dy O In O O Dy O In", "tags": "1001000100101011101011011101100011011110001100100000001011101111101100002221211212211121211222111111121212112122211111221221121112222212212221221111111111", "positions_angstrom": [[2.255, 2.342, 10.529], [7.977, 2.748, 7.009], [0.426, 9.484, 7.592], [2.057, 7.084, 12.226], [2.584, 2.646, 5.882], [4.185, 0.449, 6.343], [9.515, 9.741, 5.405], [1.596, 5.791, 9.988], [2.039, 4.202, 7.908], [7.746, 1.691, 8.205], [0.481, 9.808, 12.07], [6.371, 1.012, 7.748], [3.194, 1.741, 9.329], [0.568, 9.525, 5.965], [6.467, 2.091, 15.126], [5.106, 4.354, 9.412], [1.409, 5.762, 11.595], [9.56, 9.828, 8.379], [6.232, 9.812, 10.637], [1.297, 8.131, 5.468], [8.422, 5.947, 10.391], [3.995, 0.468, 9.876], [8.597, 4.931, 5.768], [8.396, 8.839, 11.914], [7.471, 2.181, 9.709], [2.511, 2.895, 12.051], [0.085, 3.268, 6.38], [9.064, 3.502, 11.279], [5.196, 4.513, 11.097], [8.351, 9.051, 7.624], [9.152, 0.88, 8.209], [5.559, 10.349, 7.001], [4.07, 2.567, 12.419], [10.407, 5.575, 12.045], [2.138, 6.81, 7.643], [2.754, 9.704, 14.197], [9.71, 9.483, 9.896], [6.771, 2.551, 12.19], [2.439, 4.559, 12.045], [9.245, 4.48, 8.352], [2.243, 1.184, 8.034], [7.773, 6.522, 7.719], [8.913, 5.082, 11.7], [6.81, 9.113, 11.975], [9.147, 3.828, 6.843], [1.614, 5.299, 5.585], [5.415, 3.458, 12.417], [8.038, 7.598, 5.382], [1.598, 0.23, 5.632], [6.657, 4.666, 8.979], [1.607, 3.85, 6.39], [4.051, 5.562, 8.902], [10.165, 6.702, 6.748], [6.602, 9.758, 5.861], [8.062, 2.247, 11.197], [1.216, 6.734, 6.308], [1.482, 2.418, 13.176], [7.955, 5.164, 12.957], [4.822, 9.565, 9.8], [2.69, 1.112, 6.465], [5.195, 2.027, 16.199], [6.034, 7.748, 12.351], [9.542, 9.889, 11.444], [4.084, 8.31, 10.419], [3.508, 10.122, 15.549], [8.066, 5.465, 8.899], [4.367, 2.94, 9.047], [8.779, 0.87, 11.659], [8.619, 6.443, 6.346], [5.19, 9.317, 8.233], [2.451, 5.576, 8.656], [8.099, 9.102, 6.012], [5.792, 4.01, 20.643], [4.323, 7.511, 22.03], [3.027, 2.264, 22.406], [6.859, 9.224, 18.835], [5.469, 9.26, 22.456], [5.737, 1.245, 17.499], [7.485, 4.344, 16.396], [8.322, 4.012, 20.453], [8.942, 2.251, 14.256], [6.909, 5.76, 20.934], [1.658, 2.263, 20.931], [5.844, 6.661, 16.111], [7.739, 7.729, 14.658], [0.176, 7.269, 14.732], [1.659, 9.262, 20.928], [0.541, 5.657, 16.127], [0.22, 2.26, 22.457], [1.094, 0.427, 17.852], [9.971, 4.957, 17.703], [3.028, 9.265, 22.403], [3.026, 5.766, 22.404], [4.322, 0.51, 22.033], [7.5, 0.45, 18.073], [4.535, 3.523, 16.609], [7.772, 3.904, 14.552], [3.909, 1.22, 15.574], [1.936, 5.799, 18.841], [2.652, 6.182, 16.41], [7.86, 0.555, 14.45], [3.072, 7.512, 20.446], [4.905, 9.294, 15.649], [5.467, 5.76, 22.456], [4.44, 7.766, 18.13], [8.277, 5.763, 22.41], [8.374, 7.694, 17.4], [9.796, 8.187, 18.731], [0.542, 4.013, 20.644], [7.778, 10.245, 16.227], [0.543, 7.513, 20.643], [0.221, 9.262, 22.456], [9.573, 7.512, 22.036], [7.881, 2.34, 18.619], [1.686, 2.128, 18.708], [8.232, 4.257, 18.206], [9.516, 9.943, 14.373], [5.784, 7.971, 14.489], [4.321, 4.01, 22.034], [8.323, 0.512, 20.451], [0.391, 7.502, 17.225], [8.279, 2.264, 22.411], [8.324, 7.511, 20.452], [0.439, 2.683, 14.855], [1.596, 3.861, 16.043], [6.91, 2.262, 20.936], [6.531, 9.98, 13.346], [6.919, 5.71, 18.819], [0.456, 1.264, 16.214], [3.072, 0.512, 20.447], [5.794, 0.512, 20.644], [9.575, 0.511, 22.034], [0.544, 0.512, 20.64], [1.658, 5.764, 20.93], [6.33, 7.395, 17.922], [5.469, 2.261, 22.46], [6.91, 9.262, 20.933], [9.207, 8.425, 15.601], [5.796, 7.511, 20.643], [9.572, 4.011, 22.037], [8.278, 9.264, 22.409], [2.558, 7.544, 18.042], [3.07, 4.012, 20.449], [0.22, 5.762, 22.458], [9.861, 4.461, 14.926], [9.643, 10.08, 18.119], [4.242, 6.682, 11.74], [4.284, 6.725, 13.92], [4.374, 5.294, 15.422], [1.334, 9.065, 18.898], [2.542, 9.818, 16.858], [2.708, 3.908, 18.036], [5.617, 4.255, 13.805], [1.231, 8.601, 13.484]]}, "notes_on_the_results": {"known_limit": "Where our DFT code holds a lanthanide's 4f shell in the core, it uses pslibrary's PAW files with an added f projector. That projector was set by agreement with VASP, so a repeat in VASP isn't wholly independent. "}, "run_times": ["melt and quench of 2 cells with the learned potential PET-MAD, 64 runs (154 atoms): 1,740 to 5,097 s each on 4 vCPUs (AMD EPYC, Intel Xeon).", "r²SCAN relaxation in our DFT code, 128 runs (154 atoms): 79 to 1,364 s each on 16 vCPUs (AMD EPYC, Intel Xeon).", "HSE06 single point in our DFT code, 4 runs (154 atoms): 399 to 471 s each on 16 vCPUs (AMD EPYC)."]}